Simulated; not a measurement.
{"formula": "ZnCrSnF6", "space_group": "Cc", "property": "relaxed structure and formation energy", "method": {"name": "r²SCAN+U (U = 1 eV on Cr)", "program": "dft", "known_error": "On oxides and halides with a U in our tests, it missed measured formation enthalpies by 0.03 eV per atom and volumes by 1% on average. Its competing phases and elements may have used any of our builds. Put on one zero, their energies agreed within 0.13 meV per atom in nine of ten, but about one magnetic run in fifty ended in another state."}, "notes": ["A learned potential took the relaxation's first steps, and DFT finished it. No distortion of lower symmetry was looked for, except any that an order of spins or orbitals brings, so the crystal may be unstable against one.", "The values with spin–orbit coupling rest on a further run, with no atom moved and the spins started along c. All the others leave it out.", "The hull is built from a list of measured and predicted phases of these elements, in the same method. Most of those were relaxed by a learned potential and then loosely by DFT, which in a few left the potential's cell as it was.", "The energies of the metals with a U, and of O₂, F₂ and Cl₂, each have a shift that is fitted to measured formation enthalpies.", "In our tests on fluorides of Cr and Co, the method favoured the metal's higher valence by about 0.2 eV per metal atom, which bears on the energy above the hull.", "A label such as F1 counts that element's sites, in the structure's order.", "The formation energy is relative to hcp Zn, Cr's fitted energy, grey Sn and F₂'s fitted energy.", "Our list of phases has no other structure of this formula, so none was compared.", "In our tests on five chlorides and bromides, the gap in r²SCAN with a U was up to 1.5 eV too narrow. We have tested no fluoride, whose gap may be several eV too narrow.", "r²SCAN+U can choose the wrong magnetic order, or give one to a crystal that really has none.", "With a U, an order of the d orbitals can distort a crystal far more than it really does."], "caution": "Some of these results are doubtful; see the notes after them.", "structure": {"cell": {"a": 5.248, "b": 10.668, "c": 9.933, "beta": 94.32}, "sites": [["Zn", "4a", 0, 0.1371, 0], ["Cr", "4a", 0.016, 0.1646, 0.4784], ["Sn", "4a", 0.0187, 0.496, 0.2301], ["F", "4a", 0.172, 0.0091, 0.4158], ["F", "4a", 0.1947, 0.3692, 0.8655], ["F", "4a", 0.2281, 0.3589, 0.3506], ["F", "4a", 0.3374, 0.2167, 0.5781], ["F", "4a", 0.3414, 0.1951, 0.0593], ["F", "4a", 0.363, 0.4893, 0.6248]], "relaxed_in": "r²SCAN+U (U = 1 eV on Cr)", "before_relaxation": {"source": "a calculated one from the Alexandria database", "space_group": "P-31c", "cell": {"a": 5.517, "c": 10.293}, "sites": [["Zn", "2c", "1/3", "2/3", 0.25], ["Cr", "2d", "2/3", "1/3", 0.25], ["Sn", "2b", 0, 0, 0], ["F", "12i", 0.006, 0.3597, 0.1412]]}}, "values": {"formation_energy_eV_per_atom": -2.519, "energy_above_hull_meV_per_atom": 106, "band_gap_eV": 2.56, "gap_is_direct": true, "least_direct_gap_eV": 2.56, "density_g_per_cm3": 4.19, "volume_Å3_per_atom": 15.4, "magnetic_order": "ferromagnetic", "kind_of_order_is_decided_in_this_method": false, "net_moment_μB_per_formula_unit": 4.0, "formation_energy_with_spin_orbit_eV_per_atom": -2.514, "band_gap_with_spin_orbit_eV": 2.54, "dimensions_of_bonding": 3, "is_polar": true, "nearest_neighbours_Å": {"Zn–F": 1.94, "Cr–F": 1.96, "Sn–F": 2.13}, "neighbours": {"Zn": "5 F at 1.94 to 2.01 Å", "Cr": "6 F (4 at 1.96 to 1.99 and 2 at 2.54 to 2.71 Å)", "Sn": "6 F (3 at 2.13 to 2.16 and 3 at 2.69 to 2.85 Å) [SnF₃ trigonal pyramid]", "F1, F4 and F5": "1 Cr at 1.96 to 1.97 Å, 1 Zn at 1.94 to 2.01 Å (Cr–F–Zn 108 to 125°) and 1 Sn at 2.69 to 2.85 Å", "F2": "1 Cr at 1.99 Å and 1 Sn at 2.13 Å (Cr–F–Sn 142°)", "F3 and F6": "1 Zn at 1.98 to 2.00 Å, 1 Sn at 2.14 to 2.16 Å (Zn–F–Sn 135 to 136°) and 1 Cr at 2.54 to 2.71 Å"}, "shortest_distances_of_other_pairs_Å": {"Zn–Cr": 3.23, "Zn–Sn": 3.74, "Cr–Sn": 3.89}, "lowest_mixture_of_other_formulas": [{"formula": "CrF3", "space_group": "R-3c", "share_of_atoms": 0.444, "formation_energy_eV_per_atom": -3.044, "structure_is_from": "the Materials Project"}, {"formula": "ZnF2", "space_group": "P4_2/mnm", "share_of_atoms": 0.333, "formation_energy_eV_per_atom": -2.605, "structure_is_from": "the Materials Project"}, {"formula": "SnF2", "space_group": "Pbcn", "share_of_atoms": 0.167, "formation_energy_eV_per_atom": -2.42, "structure_is_from": "our own calculations"}, {"formula": "Sn", "share_of_atoms": 0.056}], "energy_above_that_mixture_meV_per_atom": 106}, "notes_on_the_results": {"notes": ["The lowest orders that were compared lie within 1 meV per magnetic atom of each other, so in this method the crystal would order only below about 10 K, if at all, unless other pairs of spins couple more strongly.", "The crystal's relaxation moved far from the starting structure.", "The crystal's relaxation began in space group P-31c with 18 atoms in the primitive cell, and didn't keep that symmetry.", "Through its 5 F, Zn shares edges with 2 Cr, and corners with 1 Cr and 5 Sn. Through its 6 F, Cr shares edges with 2 Zn, and corners with 1 Zn and 6 Sn. Through its 6 F, Sn shares corners with 5 Zn and 6 Cr.", "The SnF₂ in the mixture lies 4 meV per atom below a measured form, which is in space group C2/c (COD 1523455).", "The magnetic order is undecided, since the lowest states are too close to rank with confidence.", "The gap depends on the order: in r²SCAN+U and on the same k-points, another state, with opposed spins and no net moment, has a gap that is 0.13 eV wider.", "Occupations of the d shells' natural orbitals, out of 1 for each spin, with U = 1 eV on Cr: Cr, majority 0.99 × 2, 0.98, 0.94, 0.18 and minority 0.14, 0.06, 0.05, 0.04, 0.03.", "The electrons with a U may settle in several states, and this is the lowest that a search found in this cell. The orbitals with a U have less symmetry than the starting structure, and the atoms were free to follow.", "The band gap is direct, at the zone-boundary point k = (0, 1, 0). Both edges of the gap belong to the majority spin. Here k is in the reciprocal axes of the conventional cell."]}, "run_times": {"relaxation_and_ground_state": ["The learned potential PET-OMat, first guess at the structure, which DFT may not use (18 atoms): 8 s on 4 vCPUs (Intel Xeon).", "r²SCAN+U single point (18 atoms, 48 k-points, spin-polarised): 24 s on 4 vCPUs (AMD EPYC).", "r²SCAN+U search for the lowest filling of the orbitals, 3 runs (18 atoms, 12 k-points, spin-polarised, light settings): 24 s to 3.7 min each on 4 vCPUs (AMD EPYC), summing to 4.8 min.", "r²SCAN+U single point, 14 runs (18 atoms, spin-polarised): from 23 s to 57 s (both of those: 48 k-points) on 4 vCPUs (AMD EPYC), summing to 7.7 min.", "r²SCAN+U single point, 16 runs (spin-polarised): from 13 s (18 atoms, 40 k-points, light settings) to 48 s (18 atoms, 144 k-points) on 16 vCPUs (AMD EPYC), summing to 7.3 min.", "r²SCAN+U relaxation, 4 runs (18 atoms, spin-polarised): from 13 s (40 k-points, 2 steps) to 61 s (48 k-points, 16 steps) on 16 vCPUs (AMD EPYC), summing to 2.3 min.", "r²SCAN+U single point with band energies, 2 runs (18 atoms, 144 k-points, spin-polarised): 21 s (bands at 17 k-points) and 45 s (bands at 109 k-points) on 16 vCPUs (AMD EPYC).", "r²SCAN+U single point with band energies (18 atoms, 24 k-points, bands at 12 k-points, spin-polarised): 33 s on 4 vCPUs (AMD EPYC).", "r²SCAN+U+SOC single point with band energies (18 atoms, 24 k-points, bands at 12 k-points): 25 s on 16 vCPUs (AMD EPYC).", "Together these used 3.9 vCPU-hours."]}}